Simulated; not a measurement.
{"formula": "NiIn2GeO6", "space_group": "R3", "property": "band gap and magnetic moments under pressure", "method": {"name": "r²SCAN+U (U = 2.4 eV on Ni), from cells of slightly less and more volume with the shape and atoms relaxed, at 0 K", "program": "dft", "known_error": "In our tests of r²SCAN on nine mostly stiff crystals without moments, the gap's dE/d ln V was on average 1.0 eV from the measured one and its dE/dP 7 meV per GPa, though a soft crystal's error per GPa can be many times that, and those tests say nothing of a magnet's slopes."}, "notes": ["The remaining notes are on the crystal's structure and ground state.", "In our tests on oxides of divalent Mn or Ni, the gap in r²SCAN with a U was mostly too narrow, by up to 1.8 eV.", "r²SCAN+U can choose the wrong magnetic order, or give one to a crystal that really has none."], "caution": "Some of these results are doubtful; see the notes after them.", "structure": {"cell": {"a": 5.249, "c": 13.786}, "sites": [["Ni", "3a", 0, 0, 0], ["In", "3a", 0, 0, 0.2161], ["In", "3a", 0, 0, 0.7192], ["Ge", "3a", 0, 0, 0.506], ["O", "9b", 0.0277, 0.7292, 0.5972], ["O", "9b", 0.0493, 0.3364, 0.1039]], "relaxed_in": "r²SCAN+U (U = 2.4 eV on Ni)", "starting_structure": "a calculated one from the Alexandria database"}, "values": {"gap_slope_with_pressure_meV_per_GPa": 23.3, "gap_slope_with_log_volume_eV": -4.05, "least_direct_gap_slope_with_log_volume_eV": null, "log_moment_slope_with_log_volume": 0.0, "hydrostatic_bulk_modulus_GPa": 174}, "ground_state": {"method": "r²SCAN+U", "program": "dft", "energy_above_hull_meV_per_atom": 51, "band_gap_eV": 2.28, "magnetic_order": "antiferromagnetic"}, "notes_on_the_results": {"notes": ["With 2% less and more volume (steps of 0.02 in ln V), and the shape and atoms relaxed, in the same magnetic order, the pressure changes by +3.62 and −3.34 GPa, which is a bulk modulus of 174 GPa. Each 1% of volume changes a by 0.24% and c by 0.52%.", "The r²SCAN+U gap changes by +77 meV when squeezed and by −85 meV when stretched, so dE/d ln V is −4.05 eV and dE/dP is 23.3 meV per GPa.", "The least direct gap changes by +69 meV when squeezed and by −78 meV when stretched. Those make no single slope. The squeezed side alone gives a dE/d ln V of −3.43 eV and the stretched side −3.92, and neither counts as a result.", "The integral of the spin density's size, which is 0.20 μB per atom, changes by 0.00% when squeezed and by 0.00% when stretched, so d ln m/d ln V is 0.00."]}, "run_times": {"this_property": ["r²SCAN+U relaxation in a fixed cell, 5 runs (20 atoms, 196 k-points, spin-polarised): from 28 s (2 steps) to 40 s (5 steps) on 16 vCPUs (AMD EPYC), summing to 2.9 min.", "r²SCAN+U single point with band energies, 3 runs (20 atoms, 196 k-points, spin-polarised): from 20 s to 22 s (both of those: bands at 27 k-points) on 16 vCPUs (AMD EPYC), summing to 63 s.", "Together these used 63 vCPU-minutes."]}}